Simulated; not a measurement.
{"material": "amorphous In₁₃S₆₆Te₂₁", "family": "selector and phase-change alloys", "design": {"base": "S", "second": "Te", "second_percent": 21, "third": "In", "third_percent": 13, "fourth": null, "fourth_percent": 0}, "nominal_atomic_percent": {"In": 13.0, "S": 66.0, "Te": 21.0}, "method": "One cell of this glass. A learned potential (a NEP) made a melt of about 100 atoms at 1400 K. The DFT code then cooled it on r²SCAN+rVV10's own forces, from 1200 to 300 K at 14 K/ps under 0.3 GPa, at Γ, with large-core PAW datasets, a cutoff of 300 eV, a smearing of 0.15 eV, steps of 7 fs and a loose convergence of the electrons. It then relaxed the atoms and the volume at 0 K, with its usual datasets. One cell's values scatter about the glass's. The load was chosen to bring six trial glasses near their measured densities when a learned potential cooled them. So fast a quench leaves more disorder than a real glass has, and the composition may really crystallise or unmix. The DFT code calculated the cells in r²SCAN+rVV10 at Γ, without spin. A cell counts as relaxed if no force is over 0.15 eV/Å. A learned potential proposes how the ions follow a strain or a field, and directions in which it slides are pinned. That can leave one cell's modulus a fifth too high. The moduli are Voigt's averages, an upper bound. Neighbours are counted within 0.4 Å of the sum of their covalent radii but not across four-membered rings, and their means are over the atoms. The mean bond length averages each kind of bond's median. The formation energy is from the elements' crystals, in the same build and at the same cutoff but on their own k-meshes, with no correction. The electrons' responses are plain r²SCAN's. ε∞ and the Born charges are by perturbation theory, on a shifted 2×2×2 mesh. The spectrum is the DFT code's, of independent electrons on a 2×2×2 mesh, with the empty bands raised by HSE06's shift. Tauc's line is fitted where α is 100,000 to 400,000 per cm. The index is at 1550 nm, from that spectrum alone. The index leaves out the defects' absorption, below the Tauc gap or under 0.25 eV in r²SCAN. From that cut up to the foot of the range of Tauc's fit, or to 0.2 eV above the cut if that is higher, ε₂ is capped by a curve of Tauc's form, (1 − cut/E)², which is scaled to meet the spectrum there, so that ε₂ falls to zero with no step. That shape is a choice. The cut, and the share of ε₂ that the cap keeps, are the whole glass's. A nearly gapless cell's index can be a fifth from the others'. In plain r²SCAN this cell's gap is 1.27 eV at Γ, but 1.20 eV on the spectrum's mesh, so a gap at Γ overstates its band gap.", "check_against_measurements": "None of these values has been checked against measurements.", "atoms_in_the_cell": {"In": 14, "S": 67, "Te": 21}, "density_g_per_cm3": 3.717, "youngs_modulus_gpa": null, "mean_coordination": 2.647, "mean_bond_length_angstrom": 2.44, "formation_energy_ev_per_atom": -0.129, "static_dielectric_constant": 13.25, "refractive_index": 2.674, "tauc_gap_ev": null, "bulk_modulus_gpa": null, "shear_modulus_gpa": null, "electronic_dielectric_constant": 7.27, "hse06_gap_between_levels_at_gamma_ev": 1.755, "failures": [], "structure_relaxed_by_dft": {"cubic_cell_side_angstrom": 14.219, "positions_angstrom": {"In": [[13.125, 9.271, 12.177], [7.637, 13.828, 9.333], [2.722, 3.447, 9.035], [3.662, 0.383, 7.703], [2.269, 7.495, 8.79], [11.633, 8.324, 8.887], [11.202, 7.864, 0.901], [1.407, 6.603, 12.44], [8.663, 6.539, 8.435], [2.783, 9.739, 11.464], [1.563, 13.846, 10.897], [5.18, 3.634, 6.617], [9.048, 0.329, 12.728], [0.166, 10.783, 8.855]], "S": [[0.582, 7.599, 6.803], [10.17, 8.996, 2.862], [9.124, 11.271, 5.782], [1.323, 5.087, 0.242], [11.21, 12.9, 12.884], [7.95, 12.193, 12.588], [8.533, 11.779, 10.664], [9.549, 14.066, 7.758], [10.518, 11.25, 13.948], [3.242, 12.983, 5.808], [1.034, 1.364, 12.611], [12.468, 6.865, 13.118], [5.379, 12.672, 8.93], [6.164, 1.356, 7.25], [11.698, 3.324, 4.873], [8.487, 2.325, 4.626], [7.589, 6.573, 10.725], [6.456, 9.09, 12.843], [9.061, 7.39, 13.9], [2.689, 2.397, 1.403], [3.58, 9.538, 4.177], [8.665, 0.942, 0.895], [3.573, 1.404, 10.137], [3.403, 7.222, 11.091], [0.652, 9.46, 5.974], [7.718, 4.112, 12.918], [10.514, 8.978, 11.14], [11.985, 10.544, 7.949], [12.704, 3.472, 13.728], [7.429, 4.479, 10.94], [5.108, 4.156, 4.197], [4.126, 6.347, 7.478], [4.817, 4.923, 8.864], [6.45, 13.088, 2.333], [11.987, 3.79, 1.364], [1.214, 8.956, 13.322], [7.909, 6.358, 5.408], [6.727, 0.203, 0.811], [0.092, 4.99, 11.078], [13.927, 11.906, 11.114], [3.501, 0.958, 2.622], [12.138, 5.734, 2.129], [4.227, 7.577, 4.159], [7.626, 4.905, 6.869], [8.625, 9.031, 8.066], [2.755, 12.181, 12.325], [1.129, 0.066, 8.46], [1.527, 9.481, 4.08], [13.32, 0.632, 3.896], [13.921, 8.386, 9.991], [7.625, 1.347, 11.024], [8.835, 9.311, 5.991], [2.81, 2.682, 6.66], [2.594, 10.093, 8.98], [0.875, 5.084, 9.176], [11.042, 6.001, 8.524], [1.164, 12.858, 2.116], [13.932, 0.583, 14.016], [11.924, 0.379, 2.432], [5.131, 12.435, 5.343], [0.246, 12.894, 0.281], [9.418, 5.71, 4.196], [12.302, 10.269, 0.153], [0.039, 12.888, 7.438], [3.162, 13.294, 1.848], [5.392, 10.286, 11.55], [12.367, 1.493, 5.522]], "Te": [[12.256, 1.998, 10.0], [0.827, 6.445, 2.164], [5.961, 11.096, 7.237], [3.76, 2.499, 13.453], [11.668, 11.716, 5.207], [5.583, 9.325, 0.869], [3.644, 6.694, 1.974], [10.254, 12.953, 3.196], [6.884, 0.411, 5.095], [8.261, 5.283, 2.093], [10.262, 2.099, 8.18], [7.501, 10.909, 2.024], [10.754, 2.829, 12.244], [5.642, 4.589, 14.131], [12.064, 9.058, 4.321], [13.204, 5.05, 5.691], [5.264, 12.561, 12.509], [10.249, 6.707, 11.946], [6.866, 3.036, 3.023], [11.369, 12.059, 10.523], [1.221, 4.583, 4.233]]}}, "notes_on_the_results": {"why_null": "Values of tauc_gap_ev that aren't known to be sound are left out. Values of youngs_modulus_gpa, bulk_modulus_gpa and shear_modulus_gpa that aren't known to be sound are left out."}, "run_times": ["melt and quench on a learned NEP in LAMMPS, and an anneal on PET-MAD-S 1.6, of which only 4 hot melts are used here, 6 runs (98 to 102 atoms): 1,458 to 1,749 s each on 4 vCPUs (AMD EPYC).", "r²SCAN+rVV10 dynamics in the DFT code, for one of a quench's four stages, 16 runs (98 to 102 atoms): 299 to 393 s each on one H100.", "r²SCAN+rVV10 relaxation, 4 runs (98 to 102 atoms): 118 to 247 s each on 8 vCPUs (AMD EPYC, Intel Xeon).", "r²SCAN optical spectrum and HSE06 levels in the DFT code, 4 runs (98 to 102 atoms): 72 to 222 s each on 16 vCPUs (AMD EPYC, Intel Xeon).", "r²SCAN+rVV10 elastic constants in the DFT code, with the ions' moves proposed by the learned potential PET-MAD-S 1.6, 4 runs (98 to 102 atoms): 264 to 325 s each on 16 vCPUs (AMD EPYC, Intel Xeon).", "r²SCAN response to a field in the DFT code, 4 runs (98 to 102 atoms): 17 to 20 s each on one H100.", "r²SCAN+rVV10 force constants in the DFT code, along moves proposed by the learned potential PET-MAD-S 1.6, 4 runs (98 to 102 atoms): 143 to 293 s each on 16 vCPUs (Intel Xeon)."]}